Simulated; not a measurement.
{"formula": "CdBeSe2", "space_group": "Pna2_1", "property": "shifts of the vibrations at Γ with pressure", "method": {"name": "harmonic modes at Γ, from force constants by perturbation theory in r²SCAN, in cells with 2% less and more volume, with the shape and atoms relaxed", "program": "The DFT code, with our own scripts for the modes and their slopes", "known_error": "In our tests on 14 insulators without moments, half of 62 measured slopes, all under 10 cm⁻¹ per GPa, were met within 0.4, and nine in ten within 1.1."}, "notes": ["A Grüneisen parameter is −d ln ν/d ln V, and a slope is that times the frequency over the bulk modulus, both at zero pressure and 0 K.", "Under 50 cm⁻¹ neither a Grüneisen parameter nor a slope counts as a value, since a small error in the forces can change them much.", "In our tests, two codes' Grüneisen parameters differed by up to 0.15 for lines above 170 cm⁻¹, and mostly by up to 0.4 for those from 90 to 150, and none under 90 was compared. For a line near 90 cm⁻¹ that pressure softens fast, they were −5.9 and −4.4.", "Polar modes are taken at their transverse frequencies.", "The remaining notes are on the crystal's structure and ground state.", "The gap in r²SCAN is typically 20 to 30% too narrow, by our tests."], "values": {"highest_mode_slope_cm-1_per_GPa": 9.9, "highest_mode_gruneisen_parameter": 1.27, "least_gruneisen_parameter_of_modes_from_50_cm-1": -1.1, "modes": [{"frequency_cm-1": 50, "symmetry": "A1", "allowed_in": "Raman and infrared", "gruneisen_parameter": null, "slope_cm-1_per_GPa": null, "kinetic_energy_and_motion": "Cd 67%, Se 33%"}, {"frequency_cm-1": 51, "symmetry": "A2", "allowed_in": "Raman", "gruneisen_parameter": -1.1, "slope_cm-1_per_GPa": -0.9, "kinetic_energy_and_motion": "Cd 60%, Se 39%"}, {"frequency_cm-1": 51, "symmetry": "B1", "allowed_in": "Raman and infrared", "gruneisen_parameter": -1.1, "slope_cm-1_per_GPa": -0.9, "kinetic_energy_and_motion": "Cd 58%, Se 40%"}, {"frequency_cm-1": 60, "symmetry": "A1", "allowed_in": "Raman and infrared", "gruneisen_parameter": -1.1, "slope_cm-1_per_GPa": -1.0, "kinetic_energy_and_motion": "Cd 66%, Se 33%"}, {"frequency_cm-1": 64, "symmetry": "A2", "allowed_in": "Raman", "gruneisen_parameter": 0.3, "slope_cm-1_per_GPa": 0.3, "kinetic_energy_and_motion": "Cd 73%, Se 27%"}, {"frequency_cm-1": 70, "symmetry": "B2", "allowed_in": "Raman and infrared", "gruneisen_parameter": -0.1, "slope_cm-1_per_GPa": -0.1, "kinetic_energy_and_motion": "Cd 69%, Se 30%"}, {"frequency_cm-1": 74, "symmetry": "B1", "allowed_in": "Raman and infrared", "gruneisen_parameter": 0.1, "slope_cm-1_per_GPa": 0.1, "kinetic_energy_and_motion": "Cd 64%, Se 34%"}, {"frequency_cm-1": 78, "symmetry": "B2", "allowed_in": "Raman and infrared", "gruneisen_parameter": 0.2, "slope_cm-1_per_GPa": 0.3, "kinetic_energy_and_motion": "Cd 77%, Se 22%"}, {"frequency_cm-1": 79, "symmetry": "A2", "allowed_in": "Raman", "gruneisen_parameter": -0.2, "slope_cm-1_per_GPa": -0.3, "kinetic_energy_and_motion": "Cd 69%, Se 30%"}, {"frequency_cm-1": 107, "symmetry": "B1", "allowed_in": "Raman and infrared", "gruneisen_parameter": 0.4, "slope_cm-1_per_GPa": 0.6, "kinetic_energy_and_motion": "Se 53%, Cd 41%"}, {"frequency_cm-1": 109, "symmetry": "A1", "allowed_in": "Raman and infrared", "gruneisen_parameter": 0.5, "slope_cm-1_per_GPa": 0.8, "kinetic_energy_and_motion": "Se 70%, Cd 23%"}, {"frequency_cm-1": 121, "symmetry": "A1", "allowed_in": "Raman and infrared", "gruneisen_parameter": 0.6, "slope_cm-1_per_GPa": 1.1, "kinetic_energy_and_motion": "Se 68%, Cd 27%"}, {"frequency_cm-1": 122, "symmetry": "A2", "allowed_in": "Raman", "gruneisen_parameter": 0.4, "slope_cm-1_per_GPa": 0.8, "kinetic_energy_and_motion": "Se 89%"}, {"frequency_cm-1": 124, "symmetry": "B2", "allowed_in": "Raman and infrared", "gruneisen_parameter": 0.6, "slope_cm-1_per_GPa": 1.2, "kinetic_energy_and_motion": "Se 55%, Cd 40%"}, {"frequency_cm-1": 146, "symmetry": "A2", "allowed_in": "Raman", "gruneisen_parameter": 1.2, "slope_cm-1_per_GPa": 2.8, "kinetic_energy_and_motion": "Se 76%, Cd 21%"}, {"frequency_cm-1": 146, "symmetry": "B1", "allowed_in": "Raman and infrared", "gruneisen_parameter": 1.1, "slope_cm-1_per_GPa": 2.5, "kinetic_energy_and_motion": "Se 82%"}, {"frequency_cm-1": 164, "symmetry": "A2", "allowed_in": "Raman", "gruneisen_parameter": 1.2, "slope_cm-1_per_GPa": 3.2, "kinetic_energy_and_motion": "Se 82%, Cd 17%"}, {"frequency_cm-1": 164, "symmetry": "B2", "allowed_in": "Raman and infrared", "gruneisen_parameter": 1.2, "slope_cm-1_per_GPa": 3.1, "kinetic_energy_and_motion": "Se 91%"}, {"frequency_cm-1": 173, "symmetry": "A1", "allowed_in": "Raman and infrared", "gruneisen_parameter": 1.16, "slope_cm-1_per_GPa": 3.1, "kinetic_energy_and_motion": "Se 83%, Cd 17%"}, {"frequency_cm-1": 173, "symmetry": "B1", "allowed_in": "Raman and infrared", "gruneisen_parameter": 1.4, "slope_cm-1_per_GPa": 3.8, "kinetic_energy_and_motion": "Se 72%, Cd 28%"}, {"frequency_cm-1": 180, "symmetry": "B2", "allowed_in": "Raman and infrared", "gruneisen_parameter": 1.37, "slope_cm-1_per_GPa": 3.9, "kinetic_energy_and_motion": "Se 75%, Cd 24%"}, {"frequency_cm-1": 181, "symmetry": "A1", "allowed_in": "Raman and infrared", "gruneisen_parameter": 1.23, "slope_cm-1_per_GPa": 3.5, "kinetic_energy_and_motion": "Se 86%"}, {"frequency_cm-1": 182, "symmetry": "A1", "allowed_in": "Raman and infrared", "gruneisen_parameter": 1.58, "slope_cm-1_per_GPa": 4.5, "kinetic_energy_and_motion": "Se 71%, Cd 29%"}, {"frequency_cm-1": 183, "symmetry": "B1", "allowed_in": "Raman and infrared", "gruneisen_parameter": 1.39, "slope_cm-1_per_GPa": 4.0, "kinetic_energy_and_motion": "Se 68%, Cd 32%"}, {"frequency_cm-1": 188, "symmetry": "A2", "allowed_in": "Raman", "gruneisen_parameter": 1.33, "slope_cm-1_per_GPa": 3.9, "kinetic_energy_and_motion": "Se 85%"}, {"frequency_cm-1": 189, "symmetry": "B1", "allowed_in": "Raman and infrared", "gruneisen_parameter": 1.11, "slope_cm-1_per_GPa": 3.3, "kinetic_energy_and_motion": "Se 86%"}, {"frequency_cm-1": 190, "symmetry": "A2", "allowed_in": "Raman", "gruneisen_parameter": 1.42, "slope_cm-1_per_GPa": 4.2, "kinetic_energy_and_motion": "Se 77%, Cd 23%"}, {"frequency_cm-1": 191, "symmetry": "A1", "allowed_in": "Raman and infrared", "gruneisen_parameter": 1.2, "slope_cm-1_per_GPa": 3.6, "kinetic_energy_and_motion": "Se 81%, Cd 17%"}, {"frequency_cm-1": 195, "symmetry": "B2", "allowed_in": "Raman and infrared", "gruneisen_parameter": 1.14, "slope_cm-1_per_GPa": 3.5, "kinetic_energy_and_motion": "Se 80%, Cd 19%"}, {"frequency_cm-1": 197, "symmetry": "B2", "allowed_in": "Raman and infrared", "gruneisen_parameter": 1.37, "slope_cm-1_per_GPa": 4.2, "kinetic_energy_and_motion": "Se 88%"}, {"frequency_cm-1": 199, "symmetry": "A2", "allowed_in": "Raman", "gruneisen_parameter": 1.24, "slope_cm-1_per_GPa": 3.9, "kinetic_energy_and_motion": "Se 81%, Cd 19%"}, {"frequency_cm-1": 201, "symmetry": "B2", "allowed_in": "Raman and infrared", "gruneisen_parameter": 1.36, "slope_cm-1_per_GPa": 4.3, "kinetic_energy_and_motion": "Se 90%"}, {"frequency_cm-1": 206, "symmetry": "B1", "allowed_in": "Raman and infrared", "gruneisen_parameter": 1.34, "slope_cm-1_per_GPa": 4.3, "kinetic_energy_and_motion": "Se 92%"}, {"frequency_cm-1": 418, "symmetry": "B2", "allowed_in": "Raman and infrared", "gruneisen_parameter": 2.21, "slope_cm-1_per_GPa": 14.5, "kinetic_energy_and_motion": "Be 94%; stretches Be–Se"}, {"frequency_cm-1": 421, "symmetry": "B1", "allowed_in": "Raman and infrared", "gruneisen_parameter": 2.25, "slope_cm-1_per_GPa": 14.9, "kinetic_energy_and_motion": "Be 90%; stretches Be–Se"}, {"frequency_cm-1": 433, "symmetry": "A1", "allowed_in": "Raman and infrared", "gruneisen_parameter": 2.14, "slope_cm-1_per_GPa": 14.6, "kinetic_energy_and_motion": "Be 93%; stretches Be–Se"}, {"frequency_cm-1": 437, "symmetry": "A1", "allowed_in": "Raman and infrared", "gruneisen_parameter": 1.92, "slope_cm-1_per_GPa": 13.2, "kinetic_energy_and_motion": "Be 92%; stretches Be–Se"}, {"frequency_cm-1": 444, "symmetry": "A2", "allowed_in": "Raman", "gruneisen_parameter": 1.94, "slope_cm-1_per_GPa": 13.5, "kinetic_energy_and_motion": "Be 92%; stretches Be–Se"}, {"frequency_cm-1": 449, "symmetry": "A2", "allowed_in": "Raman", "gruneisen_parameter": 1.71, "slope_cm-1_per_GPa": 12.1, "kinetic_energy_and_motion": "Be 95%; stretches Be–Se"}, {"frequency_cm-1": 456, "symmetry": "B2", "allowed_in": "Raman and infrared", "gruneisen_parameter": 1.66, "slope_cm-1_per_GPa": 11.9, "kinetic_energy_and_motion": "Be 97%; stretches Be–Se"}, {"frequency_cm-1": 461, "symmetry": "A1", "allowed_in": "Raman and infrared", "gruneisen_parameter": 1.56, "slope_cm-1_per_GPa": 11.3, "kinetic_energy_and_motion": "Be 96%; stretches Be–Se"}, {"frequency_cm-1": 462, "symmetry": "B1", "allowed_in": "Raman and infrared", "gruneisen_parameter": 1.69, "slope_cm-1_per_GPa": 12.3, "kinetic_energy_and_motion": "Be 96%; stretches Be–Se"}, {"frequency_cm-1": 489, "symmetry": "A2", "allowed_in": "Raman", "gruneisen_parameter": 1.48, "slope_cm-1_per_GPa": 11.4, "kinetic_energy_and_motion": "Be 97%; stretches Be–Se"}, {"frequency_cm-1": 489, "symmetry": "B2", "allowed_in": "Raman and infrared", "gruneisen_parameter": 1.35, "slope_cm-1_per_GPa": 10.4, "kinetic_energy_and_motion": "Be 96%; stretches Be–Se"}, {"frequency_cm-1": 500, "symmetry": "B1", "allowed_in": "Raman and infrared", "gruneisen_parameter": 1.27, "slope_cm-1_per_GPa": 9.9, "kinetic_energy_and_motion": "Be 96%; stretches Be–Se"}], "bulk_modulus_GPa": 64, "percent_change_of_axes_for_1_percent_of_volume": {"a": 0.38, "b": 0.31, "c": 0.31}}, "structure": {"cell": {"a": 6.785, "b": 8.032, "c": 6.525}, "sites": [["Cd", "4a", 0.0887, 0.1227, 0], ["Be", "4a", 0.0719, 0.6258, 0.0014], ["Se", "4a", 0.0534, 0.5982, 0.6575], ["Se", "4a", 0.109, 0.1518, 0.5961]], "relaxed_in": "r²SCAN", "starting_structure": "a calculated one from the Alexandria database"}, "ground_state": {"method": "r²SCAN", "program": "dft", "energy_above_hull_meV_per_atom": 26, "magnetic_order": "none"}, "notes_on_the_results": {"notes": ["A separate calculation of its harmonic spectrum, by frozen waves, found no imaginary mode at its own wavevectors."]}, "run_times": {"this_property": ["r²SCAN relaxation in a fixed cell, 6 runs (16 atoms, 120 k-points): from 20 s (2 steps) to 39 s (1 step) on 16 vCPUs, summing to 3.0 min.", "r²SCAN DFPT Γ-point phonons with their ground state, 3 runs (16 atoms, 48 k-points): 48 s to 1.8 min each on 16 vCPUs, summing to 3.4 min.", "Together these used 1.7 vCPU-hours."]}}